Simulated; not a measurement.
{"formula": "Fe2SnBr8", "space_group": "C2/m", "property": "orbital make-up of the electronic states", "method": {"name": "r²SCAN+U+rVV10 (U = 2.5 eV on Fe), with Löwdin's projections of the states", "program": "our DFT code", "known_error": "In our tests on eleven compounds of Cr to Ni, VASP's U, which acts on other orbitals than our DFT code's, gave the d states 1 to 9 points more of the valence edge, in one made the lowest empty state another band's, and moved the d states' centre up by up to 0.4 eV and the anion's p down by up to 0.6 in the five where those were compared, while another choice of orbitals often changes a share by 10 to 60% of itself."}, "notes": ["Our DFT code projects the states on free atoms' orbitals, made orthogonal by Löwdin's method, and our own script averages over energy, so counts and shares are approximate.", "A shell's centre is the mean energy of the middle 80% of its filled states, over all its element's atoms, and its marks are the means around their 10% and 90% points. Its count includes its share of the bonds, so a formally empty shell has one too.", "Energies are from the valence-band top, and states are counted down to −12 eV, or −17 for Sn 5s, Sn 5p and Br 4p. A shell may have gaps between its marks, so its centre is a mean and needn't be a level. Weight in a distant band can pull a mark far out, and the centre too.", "The U lowers the filled states of the shell that it acts on and raises the empty ones, so these figures depend on its size.", "The shares of the highest filled and the lowest empty state are means over any states that are degenerate with them. Those within 0.3 eV can differ, since a flatter band nearby can outweigh that state.", "The rest of the states lies in shells that aren't named, such as most elements' outer s, or in no orbital, as between the atoms. Most metals' empty p shells aren't projected on, so their neighbours' counts and shares take in part of that weight.", "These states are calculated without spin–orbit coupling, which would split Br 4p and Sn 5p.", "The remaining notes are on the crystal's structure and ground state.", "In our tests on five chlorides and bromides, the gap in r²SCAN with a U was up to 1.5 eV too narrow.", "r²SCAN+U+rVV10 can choose the wrong magnetic order, or give one to a crystal that really has none."], "structure": {"cell": {"a": 13.889, "b": 7.886, "c": 6.655, "beta": 96.85}, "sites": [["Fe", "4i", 0.185, 0, 0.6314], ["Sn", "2a", 0, 0, 0], ["Br", "4i", 0.182, 0, 0.2743], ["Br", "4i", 0.3458, 0, 0.7662], ["Br", "8j", 0.0961, 0.2342, 0.7418]], "relaxed_in": "r²SCAN+U+rVV10 (U = 2.5 eV on Fe)", "starting_structure": "a calculated one, made by putting other elements into a structure from the Materials Project or the Crystallography Open Database and relaxing it with the learned potential PET-OMat"}, "values": {"filled_shells": {"Fe 3d": {"electrons_per_atom": 6.0, "centre_eV": -5.99, "lower_mark_eV": -6.8, "upper_mark_eV": -2.0}, "Sn 5s": {"electrons_per_atom": 1.9, "centre_eV": -4.99, "lower_mark_eV": -7.6, "upper_mark_eV": -0.2}, "Sn 5p": {"electrons_per_atom": 1.5, "centre_eV": null, "lower_mark_eV": null, "upper_mark_eV": -2.1}, "Br 4p": {"electrons_per_atom": 5.4, "centre_eV": -2.2, "lower_mark_eV": -4.0, "upper_mark_eV": -1.0}}, "shares_within_0.3_eV_of_the_valence_band_top_percent": {"Br 4p": 63, "Sn 5s": 24, "Fe 3d": 12, "the rest": 2}, "shares_within_0.3_eV_of_the_conduction_band_bottom_percent": {"Fe 3d": 77, "Br 4p": 18, "Sn 5p": 1, "Sn 5s": 1, "the rest": 3}, "shares_of_the_highest_filled_state_percent": {"Br 4p": 64, "Sn 5s": 25, "Fe 3d": 9, "the rest": 2}, "shares_of_the_lowest_empty_state_percent": {"Fe 3d": 81, "Br 4p": 15, "Sn 5p": 1, "the rest": 3}}, "ground_state": {"method": "r²SCAN+U+rVV10", "program": "our DFT code", "energy_above_hull_meV_per_atom": 137, "magnetic_order": "antiferromagnetic"}, "notes_on_the_results": {"notes": ["Part of Sn 5p lies far down, among the s bands, which pull its lower mark down to −14.7 eV, and can pull its centre too, which comes out at −4.60 eV, so neither is given as a value."]}, "run_times": {"this_property": ["Our DFT code, r²SCAN+U+rVV10 single point with density of states (11 atoms, 4×4×4 k-mesh, 576-point k-mesh for the density of states, spin-polarised): 2.6 min on 16 vCPUs (Intel Xeon)."]}}